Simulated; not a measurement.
{"film": "Rh", "face": "Rh(111)", "precursor": "RhCp(CO)2", "co_reactants": ["CH3CH2OH"], "abbreviations": {"CpH": "cyclopentadiene, C5H6", "Cp": "cyclopentadienyl, C5H5"}, "about": "A calculated cycle of thermal atomic layer deposition (ALD), in growth on one face of the film itself, so it says nothing of nucleation on another material. Its values are calculated, and use a measurement only where they say so. The precursor and the process may never have been tried, and volatility wasn't calculated. * marks an adsorbed species, (g) a gas and (s) a solid. Formulas show which atoms are joined, and no multiple bonds.", "caveat": "In rev-vdW-DF2's tests of this slab with Cl, CO and an adatom, a finer k-mesh than the energies' moved an energy of adsorption by up to 0.01 eV (0.6%), a wider cell (where the site was the same) by 0.04 eV (2.1%), and more held layers by 0.06 eV (3.0%), where the percentages are of those energies' mean size. The clean slab has no moment in rev-vdW-DF2, but r²SCAN+rVV10 has a magnetic state that is 3 meV an atom lower, which isn't used.", "series": ["Thermal ALD on Rh(111) with CH3CH2OH, in which the metal's precursor changes", "Thermal ALD on Rh(111) from RhCp(CO)2, in which the co-reactant changes", "Thermal ALD from RhCp(CO)2 and CH3CH2OH, in which the film or its face changes"], "conditions": "RhCp(CO)2 at 10 Pa for 2 s, then CH3CH2OH at 100 Pa for 10 s, each followed by 5 s in vacuum.", "method": {"slab": "The slab was cut from the crystal at rev-vdW-DF2's lattice (a = 3.811 Å), and is 6.6 Å thick, with its lowest 50% of atoms held.", "dft": "Plane-wave PAW DFT in our DFT code. Each adsorbed fragment and each step was calculated alone on a slab about 11 to 14 Å wide. Learned potentials proposed poses and paths, and rev-vdW-DF2 gave the structures and the adsorbates' harmonic vibrations. r²SCAN+rVV10, optB88-vdW and RPBE are single points on those. optB88-vdW is close kin to rev-vdW-DF2, so their agreement shows little. RPBE has no dispersion, and can leave a molecule unbound on those structures, which acts as a false barrier to its landing, so its kinetics means little for bulky precursors.", "network": "The steps were listed by rule: the loss of each ligand, the scissions of small fragments, chosen transfers of H and of ligands, and the ways to volatile products. A step outside that list may be faster. A metal complex or silane that any of our cycles doses is taken only in the pose in which it lands, even where a step makes it on the face. Some have a form that is lower by 0.2 to about 2 eV, so such a step can be far too slow. A larger ligand breaks down only by the one or two routes that a rough search with the learned potential PET-MAD found easiest, and takes H in one order. That choice matters: for one Ru precursor, adding other cycles' carbon fragments cut the growth 7 to 600 times, and the precursor's own deposition thousands of times.", "rates": "Harmonic transition-state theory, on the adsorbates' own modes less a saddle's lowest, with those under 50 cm⁻¹ raised to that, and ideal gases with their full entropy. There's no tunnelling, and equivalent paths count once. Diffusion and a molecule's landing in its adsorbed state are assumed to have no barrier. An atom joins or leaves a solid, with no barrier, as a bare adatom. On a flat face a lone one usually lies well above the solid, so the last ligand may leave more easily at a real step or island. A metal atom can also do so with one of the face's O, as at a kink, and in a further run with one halogen. Either can give etching, which may or may not be real. Where DFT's layers of a compound film's own elements, or of Al or Zn, gather into islands, atoms also pass straight between those and the solids, which can speed etching as well as growth, though a step's values are a lone adatom's. Other atoms first have to leave theirs.", "simulation": "Our own mean-field rate equations, with 15 sites a nm² and nothing fitted to measurements, ran from the clean face for up to 100 cycles. Residues can go on building up for thousands, so even a growth that isn't marked as still changing may later fall, or stop. By-products never return, one with a metal, Si or B but no C or H leaves no faster than its vapour pressure in that functional allows (where it isn't also a reactant, and the calculated solids and 100 Pa of O2 can make it up; RPBE's is often many powers of ten above the others', and can give false etching), and the face keeps its structure. In a cycle, residues stay on top and block the face, and a solid that their chemical potentials favour is only noted. The precursor was also run by itself, on the steps that all its cycles on this face share, and once more with its metal's carbides, nitrides, oxides and phosphides free to grow and one atomic layer of the film within reach. Any carbon of its own can also become graphite, with no barrier, in a third such run, and in no other. In those three its own O, and its N except on a nitride, are crowded as its other fragments are. No other solid has a surface of its own, so the model can miss the growth of an oxide that ends a real window. The cycles ended sooner only where they repeated exactly, or were very slow to integrate. Any others are marked as still changing if their deposit varied by over 5% plus 0.005 atoms a nm² in the last 30, unless they swing. A swing's mean can depend on the time steps. Bare foreign adatoms that are under 1e-20 a site name no solid, unless the face also holds islands of them, or bare carbon chains.", "crowding": "A fragment's binding weakens as in DFT's layers of it, or of one with the same two or more atoms other than H, and steeply beyond the densest, which a small cell can make too sharp for a large ligand. Any other, and NH3, is raised by the layer's spreading pressure times its van der Waals footprint, and if it's volatile by at most its binding. Any attraction in DFT's layers is left out, unless single atoms gather into islands. A gas with a calculated vapour pressure counts as volatile above 1e-4 Pa, a sharp switch that can itself start or stop the growth. Only this cycle's own layers lend their curves, so another cycle on this face may crowd the same fragment differently. A molecule that may lie on top of the layer takes almost no room, so one that evaporates slowly can pile up past a layer. A metal complex's saddle is raised as its reactants are, and any other by the mean of its two sides. There are no hydrogen bonds between unlike species, so NH3 and H2O are hindered too much. In 5678 of our rev-vdW-DF2 calculations of a fragment or a saddle in a layer of another, made after this rule was chosen, the mean rise was 0.52 eV, and 0.80 eV by this rule, whose mean error was 0.50 eV (77% of the rises' mean size). 40% of those layers were of O, CO, Cl or F, and 75% on pure metals. A full layer can jam, since a step's products need their whole size in it, which can give a false lack of growth. Growth can be very sensitive to those sizes: making one residue 7% smaller cut one cycle's a hundredfold, and giving fragments that differ only in H their own sizes, in place of one, moved some onsets by over 200 K, in several functionals alike. The model also assumes that H crowds only H, that bare metal atoms crowd only each other, that a co-reactant's own O, N, halogen, Si, B, Al or Zn species crowd only each other (but for O beside a halide or oxide precursor), and that all the rest crowd each other. In DFT's layers those groups do crowd each other. The assumption stands in for a real layer's defects and for reactions on top of it, so the groups' amounts can add up to more than a real face holds. One further run has a single group. Where a layer was calculated in two cells, and its lone fragment binds more strongly in the wider one than in the narrower, that gain counts as part of the crowding here, also for the fragments that take its curve, and so isn't in the printed steps."}, "checks_against_measurements": ["This model missed our pass mark against published processes (70% of each outcome right, and temperatures within 50 K, better than guessing their median and 75% in order). So did an earlier version, whose cases guided its changes. It ran at its own doses, on flat faces, and is fitted to no case, but wasn't built blind to any. Growth counted, self-limited or not, at any temperature that the paper tried, unless one foreign solid stayed favoured. The figures are rev-vdW-DF2's. Its new cases are too few for a pass. Of 6 processes that grew the metal, it grew it in 3, but all of those are just old cases with one more dose. In 6 that grew an oxide or a nitride, it grew no metal, but nothing else either. For 7 precursors, its temperatures of decomposition were a mean 219 K from the published ones (42% of the absolute temperature; +162 K with its sign), or 120 K (23%; +40 K) if their carbon can become graphite, against 85 K for guessing their median. Many of the published ones are only upper bounds, and one is disputed. On the old cases, which are no test of the changes, it grew the metal in 19 of the 24 that did (RPBE in 4, and rev-vdW-DF2 in 2 if every adsorbate crowds every other), and wrongly in 3 of the 11 that didn't. It was off by 78 K (16%; +58 K) in 18 lowest reported temperatures of growth, against 47 K for guessing, and by 267 K (50%; +255 K) in 8 of decomposition, or 126 K (24%; +37 K) with graphite, against 86 K. Temperatures outside 50 to 650 °C count as those ends, and without graphite 9 of the 15 precursors didn't decompose below 650 °C. Most of the processes that grew the metal burn the ligands of Ru, Rh or Ir, and none confirms the model's growth from a chloride, or of a silicide or an aluminide.", "Against the tabulated enthalpies of 26 whole reactions of 12 precursors (halides, carbonyls and RuO₄), for each molecule of precursor, the mean absolute error was 1.57 eV (47% of the mean size) in rev-vdW-DF2, 1.59 (47%) in r²SCAN+rVV10, 1.94 (57%) in optB88-vdW and 1.76 (52%) in RPBE. Every one was too far uphill in every method, so the methods' spread doesn't show this error. VASP repeated three of them in all but RPBE, and was a further 0.05 to 0.36 eV uphill (2% to 13% of the error). In rev-vdW-DF2, 93 differences between them of over 0.3 eV (5.1 on average) were 15% off, and 95% had the right sign. So rev-vdW-DF2 missed our pass mark (0.5 eV and 15%). For 3 that burn two precursors' ligands, the mean absolute error was 5.53 eV (8.9% of the mean size) in rev-vdW-DF2, 4.46 (7.1%) in r²SCAN+rVV10, 5.67 (9.1%) in optB88-vdW and 4.88 (7.8%) in RPBE. So rev-vdW-DF2 missed our pass mark (the same).", "Against 15 barriers of small molecules on Ru, Rh, Ir and NiAl, derived from measurements (three are those of functionals that match molecular beams, one of them RPBE), the mean absolute error was 0.41 eV (46% of the mean size) in rev-vdW-DF2, 0.50 (55%) in r²SCAN+rVV10, 0.35 (39%) in optB88-vdW and 0.16 (18%) in RPBE. On average rev-vdW-DF2 put the 7 from the gas 0.56 eV (77%) too low, the 5 splittings on the surface 0.29 eV (31%) too low and the 3 recombinations 0.28 eV (22%) too high. In rev-vdW-DF2, 29 differences between them of over 0.2 eV (0.87 on average) were 58% off, and 86% had the right sign. So rev-vdW-DF2 missed our pass mark (0.2 eV and 25%, with differences under 50% off and 85% right in sign). RPBE met it. Trends between faces are barely tested. No measured case had a halogen, a precursor or a large ligand, or was on Mo or a silicide.", "Against 9 binding energies of H, O and small molecules on Ru, Rh and Ir, derived from measurements, the mean absolute error was 0.33 eV (29% of the mean size) in rev-vdW-DF2, 0.49 (43%) in r²SCAN+rVV10, 0.33 (29%) in optB88-vdW and 0.29 (25%) in RPBE. In rev-vdW-DF2, all of them were too strong. RPBE's error is mostly that of NH₃ and two alkanes, which it binds too weakly or not at all. In rev-vdW-DF2, 7 differences between them of over 0.2 eV (0.61 on average) were 25% off, and 100% had the right sign. So rev-vdW-DF2 missed our pass mark (0.2 eV and 25%, with differences under 50% off and 85% right in sign). Trends between faces are barely tested. No measured case had a halogen, a precursor or a large ligand, or was on Mo or a compound."], "this_network": {"fragments": 77, "steps": {"with a saddle": 108, "with no saddle on their lowest proposed path": 1, "with an estimated top": 2}, "layers": 12}, "how_steps_are_given": "Each functional's list is the reaction energy and the barrier (electronic, in eV), and log10 of the rate constant per second at 200, 300 and 400 °C. All are for the bare face, and count from reactants that lie apart, so crowding changes them. A rate is the constant times each reactant's coverage, and a landing's is for one site at its dose's pressure. The bonds and the prefactor are rev-vdW-DF2's, and the prefactor goes with the electronic barrier at 300 °C. The lists of fastest steps rank only scissions, chosen transfers and desorption, and not additions or most other reverse steps, which may be faster.", "cycle": {"simulation": "rev-vdW-DF2's at 625 °C", "outcome": "self-limited growth, with solid C favoured", "its last cycle's balance for each Rh atom, to two figures, without traces but with side reactions, which an endless supply of gas can make huge": "RhCp(CO)2(g) + 44 CH3CH2OH(g) → Rh(s) + 3.7 CH2CHOH(g) + 16 CH3CHO(g) + 23 CH2CO(g) + 3.2 C2H2(g) + 3.4 CO(g) + 69 H2(g)", "route": "One closed route along that cycle's net flows, for one unit of Rh. Others run beside it, so its net reaction needn't be the balance. On balance this route takes up no CH3CH2OH.", "net": {"reaction": "RhCp(CO)2(g) → Rh(s) + 5/2 C2H2(g) + 2 CO(g)", "electronic energy, and free energy at 200, 300 and 400 °C with each gas at 1 bar, in eV": {"rev-vdW-DF2": [6.61, 3.69, 3.15, 2.61], "r²SCAN+rVV10": [6.97, 4.06, 3.51, 2.97], "optB88-vdW": [6.37, 3.45, 2.91, 2.36], "RPBE": [6.19, 3.27, 2.73, 2.19]}, "agreement": "The functionals agree on the sign at 300 °C, where they differ by up to 0.78 eV, or 25% of its mean size.", "by_other_methods": {"about": "Enthalpy at 298 K, partly from measurement. The gases and the solid's free atoms are in each method, in Gaussians, with rev-vdW-DF2's vibrations. The atoms condense by their elements' measured enthalpies of sublimation (CRC Handbook, 2000), and a compound forms from its elements in rev-vdW-DF2. It has no spin–orbit coupling, whose lowering of a heavy atom would put deposition further downhill. No rate or simulation uses it. Against the tabulated enthalpies of 12 reductions of gaseous halides and oxides by H₂, the mean absolute error was 0.46 eV (20% of the mean size) in ωB97M-V, 0.55 (23%) in ωB97M(2) and 0.35 (15%) in CCSD(T). So ωB97M-V missed our pass mark (0.5 eV and 15%). On the 26 reactions by which the slabs' methods were checked, the mean absolute error was 0.72 eV (21% of the mean size) in ωB97M-V, 0.85 (25%) in ωB97M(2) and 0.32 (9.4%) in CCSD(T). On the 3 that burn ligands, the mean absolute error was 1.68 eV (2.7% of the mean size) in ωB97M-V, 1.68 (2.7%) in ωB97M(2) and 0.32 (2.1%) in CCSD(T) (on the 1 that gave a value). No scored case had Rh or Ir.", "enthalpy_at_25_°C_eV": {"CCSD(T)": 5.28, "ωB97M-V": 5.01, "ωB97M(2)": 5.7}}}, "doses": [{"dose": "RhCp(CO)2", "sum": "RhCp(CO)2(g) + C2* → Rh(s) + CCHCHC* + 3/2 C2H2(g) + 2 CO(g)", "steps": [{"step": "RhCp(CO)2(g) → RhCp(CO)2*", "rev-vdW-DF2": [-3.17, 0.0, 3.7, 3.7, 3.7], "r²SCAN+rVV10": [-3.64, 0.0, 3.7, 3.7, 3.7], "optB88-vdW": [-3.18, 0.0, 3.7, 3.7, 3.7], "RPBE": [-1.42, 0.0, 3.7, 3.7, 3.7]}, {"step": "RhCp(CO)2* → Rh(cyclo[CCHCHCHCH])(CO)2* + H*", "rev-vdW-DF2": [-0.88, 0.53, 8.7, 9.4, 9.8], "r²SCAN+rVV10": [-1.12, 0.44, 9.7, 10.2, 10.5], "optB88-vdW": [-0.66, 0.75, 6.4, 7.4, 8.2], "RPBE": [-0.12, 1.17, 2.0, 3.8, 5.1], "bonds_at_the_saddle": "C–H 1.58 Å", "log10_prefactor": 14.0}, {"step": "Rh(cyclo[CCHCHCHCH])(CO)2* → Rh(CO)2* + cyclo[CCHCHCHCH]*", "rev-vdW-DF2": [0.72, 0.72, 5.3, 6.6, 7.5], "r²SCAN+rVV10": [0.74, 0.78, 4.6, 6.0, 7.0], "optB88-vdW": [0.72, 0.72, 5.2, 6.5, 7.4], "RPBE": [0.62, 0.72, 5.3, 6.5, 7.4], "bonds_at_the_saddle": "Rh–C 2.94 Å", "log10_prefactor": 12.9}, {"step": "cyclo[CCHCHCHCH]* → CHCHCHCHC*", "rev-vdW-DF2": [-0.57, 0.85, 4.3, 5.8, 6.9], "r²SCAN+rVV10": [-0.67, 0.87, 4.1, 5.6, 6.7], "optB88-vdW": [-0.51, 0.9, 3.8, 5.4, 6.5], "RPBE": [-0.5, 0.89, 3.9, 5.4, 6.6], "bonds_at_the_saddle": "C–C 1.98 Å", "log10_prefactor": 13.3}, {"step": "CHCHCHCHC* → CCHCHCHC* + H*", "rev-vdW-DF2": [-0.23, 0.39, 10.6, 11.1, 11.6], "r²SCAN+rVV10": [-0.3, 0.35, 11.0, 11.5, 11.9], "optB88-vdW": [-0.21, 0.42, 10.2, 10.8, 11.3], "RPBE": [-0.27, 0.37, 10.8, 11.3, 11.7], "bonds_at_the_saddle": "C–H 1.50 Å", "log10_prefactor": 14.5}, {"step": "CCHCHCHC* → CHCHCHC* + C*", "rev-vdW-DF2": [0.58, 1.68, -4.7, -1.6, 0.5], "r²SCAN+rVV10": [0.44, 1.68, -4.7, -1.7, 0.5], "optB88-vdW": [0.71, 1.69, -4.8, -1.8, 0.4], "RPBE": [0.76, 1.72, -5.2, -2.0, 0.2], "bonds_at_the_saddle": "C–C 2.31 Å", "log10_prefactor": 13.1}, {"step": "Rh(CO)2* → Rh(CO)* + CO*", "rev-vdW-DF2": [0.16, 0.29, 10.0, 10.6, 11.0], "r²SCAN+rVV10": [0.25, 0.35, 9.4, 10.1, 10.5], "optB88-vdW": [0.13, 0.24, 10.6, 11.0, 11.4], "RPBE": [0.0, 0.12, 11.8, 12.0, 12.2], "bonds_at_the_saddle": "Rh–O 3.14 Å", "log10_prefactor": 13.1}, {"step": "CHCHCHC* → CCHCHC* + H*", "rev-vdW-DF2": [-0.25, 0.33, 10.8, 11.2, 11.5], "r²SCAN+rVV10": [-0.31, 0.3, 11.0, 11.4, 11.7], "optB88-vdW": [-0.21, 0.38, 10.2, 10.7, 11.1], "RPBE": [-0.23, 0.36, 10.4, 10.9, 11.3], "bonds_at_the_saddle": "C–H 1.57 Å", "log10_prefactor": 14.1}, {"step": "Rh(CO)* → Rh* + CO*", "rev-vdW-DF2": [0.14, 0.35, 9.2, 9.9, 10.3], "r²SCAN+rVV10": [0.17, 0.31, 9.6, 10.2, 10.6], "optB88-vdW": [0.18, 0.34, 9.3, 9.9, 10.4], "RPBE": [0.25, 0.42, 8.5, 9.3, 9.8], "bonds_at_the_saddle": "Rh–C 2.54 Å", "log10_prefactor": 12.9}, {"step": "CO* → CO(g)", "times": "2", "rev-vdW-DF2": [2.1, 2.1, -5.7, -1.9, 0.7], "r²SCAN+rVV10": [2.3, 2.3, -7.8, -3.7, -0.8], "optB88-vdW": [2.0, 2.0, -4.6, -1.0, 1.5], "RPBE": [1.58, 1.58, -0.2, 2.7, 4.6], "log10_prefactor": 16.6}, {"step": "2 C* → C2*", "times": "1/2", "rev-vdW-DF2": [0.73, 1.74, -5.2, -2.0, 0.2], "r²SCAN+rVV10": [0.9, 1.87, -6.6, -3.1, -0.7], "optB88-vdW": [0.69, 1.71, -4.9, -1.7, 0.5], "RPBE": [0.64, 1.68, -4.6, -1.5, 0.7], "bonds_at_the_saddle": "C–C 2.29 Å", "log10_prefactor": 13.3}, {"step": "C2* + H* → CHC*", "times": "3/2", "rev-vdW-DF2": [-0.56, 0.76, 5.5, 6.9, 7.9], "r²SCAN+rVV10": [-0.49, 0.82, 4.8, 6.4, 7.4], "optB88-vdW": [-0.6, 0.76, 5.5, 6.9, 7.9], "RPBE": [-0.59, 0.76, 5.5, 6.9, 7.9], "bonds_at_the_saddle": "C–H 1.63 Å", "log10_prefactor": 13.6}, {"step": "CHC* + H* → C2H2*", "times": "3/2", "rev-vdW-DF2": [-0.27, 0.7, 6.0, 7.3, 8.3], "r²SCAN+rVV10": [-0.17, 0.75, 5.4, 6.8, 7.8], "optB88-vdW": [-0.4, 0.7, 6.0, 7.3, 8.3], "RPBE": [-0.39, 0.7, 6.0, 7.3, 8.2], "bonds_at_the_saddle": "C–H 1.61 Å", "log10_prefactor": 13.5}, {"step": "C2H2* → C2H2(g)", "times": "3/2", "rev-vdW-DF2": [2.86, 2.86, -13.0, -7.8, -4.2], "r²SCAN+rVV10": [3.15, 3.15, -16.1, -10.4, -6.4], "optB88-vdW": [2.71, 2.71, -11.5, -6.6, -3.1], "RPBE": [2.1, 2.1, -5.0, -1.2, 1.5], "log10_prefactor": 17.3}, {"step": "Rh* → Rh(s)", "reaction_energy_eV": {"rev-vdW-DF2": -1.55, "r²SCAN+rVV10": -1.62, "optB88-vdW": -1.47, "RPBE": -1.36}}]}, {"dose": "CH3CH2OH", "sum": "CCHCHC* → C2H2(g) + C2*", "steps": [{"step": "CCHCHC* → CHCHC* + C*", "rev-vdW-DF2": [0.54, 1.53, -2.7, 0.0, 2.0], "r²SCAN+rVV10": [0.39, 1.54, -2.8, 0.0, 1.9], "optB88-vdW": [0.56, 1.56, -3.1, -0.3, 1.7], "RPBE": [0.59, 1.58, -3.3, -0.4, 1.6], "bonds_at_the_saddle": "C–C 2.08 Å", "log10_prefactor": 13.5}, {"step": "CHCHC* → CHC* + CH*", "rev-vdW-DF2": [-0.07, 1.14, 2.0, 4.1, 5.5], "r²SCAN+rVV10": [-0.16, 1.19, 1.5, 3.6, 5.1], "optB88-vdW": [0.0, 1.17, 1.7, 3.8, 5.2], "RPBE": [-0.01, 1.18, 1.6, 3.7, 5.2], "bonds_at_the_saddle": "C–C 2.00 Å", "log10_prefactor": 14.1}, {"step": "CH* → C* + H*", "rev-vdW-DF2": [0.28, 1.03, 3.5, 5.2, 6.4], "r²SCAN+rVV10": [0.17, 0.98, 3.9, 5.6, 6.8], "optB88-vdW": [0.35, 1.09, 2.8, 4.6, 5.9], "RPBE": [0.37, 1.1, 2.7, 4.5, 5.9], "bonds_at_the_saddle": "C–H 1.61 Å", "log10_prefactor": 14.2}, {"step": "CHC* + H* → C2H2*", "values": "as above"}, {"step": "C2H2* → C2H2(g)", "values": "as above"}, {"step": "2 C* → C2*", "values": "as above"}]}]}, "competing_reactions": {"fastest_steps_of_each_reactant_and_ligand": {"RhCp(CO)2*": [{"step": "RhCp(CO)2* → RhCp(CO)* + CO*", "rev-vdW-DF2": [-0.6, 0.05, 12.2, 12.3, 12.4], "r²SCAN+rVV10": [-0.75, 0.04, 12.3, 12.4, 12.5], "optB88-vdW": [-0.46, 0.05, 12.2, 12.3, 12.4], "RPBE": [-0.03, 0.03, 12.4, 12.5, 12.5], "bonds_at_the_saddle": "Rh–C 2.53 Å", "log10_prefactor": 12.8}, {"step": "RhCp(CO)2* → Rh(cyclo[CCHCHCHCH])(CO)2* + H*", "values": "as above"}, {"step": "RhCp(CO)2* → Rh(CO)2* + (Cp)*", "note": "Its top is the highest of several saddles.", "rev-vdW-DF2": [-0.84, 0.44, 8.4, 9.1, 9.6], "r²SCAN+rVV10": [-1.05, 0.42, 8.6, 9.3, 9.8], "optB88-vdW": [-0.68, 0.44, 8.4, 9.2, 9.7], "RPBE": [-0.24, 0.63, 6.4, 7.5, 8.2], "bonds_at_the_saddle": "Rh–C 2.20 Å", "log10_prefactor": 13.0}, {"step": "RhCp(CO)2* → RhCp(CO)2(g)", "rev-vdW-DF2": [3.17, 3.17, -15.2, -9.4, -5.4], "r²SCAN+rVV10": [3.64, 3.64, -20.1, -13.5, -8.9], "optB88-vdW": [3.18, 3.18, -15.2, -9.4, -5.4], "RPBE": [1.42, 1.42, 3.6, 6.1, 7.8], "log10_prefactor": 18.5}], "CH3CH2OH*": [{"step": "CH3CH2OH* → CH3CH2OH(g)", "rev-vdW-DF2": [0.75, 0.75, 8.9, 10.1, 11.0], "r²SCAN+rVV10": [0.95, 0.95, 6.8, 8.4, 9.5], "optB88-vdW": [0.81, 0.81, 8.3, 9.6, 10.5], "RPBE": [-0.05, 0.0, 13.0, 13.1, 13.1], "log10_prefactor": 16.8}, {"step": "CH3CH2OH* → CH3CHOH* + H*", "rev-vdW-DF2": [-0.14, 0.68, 7.4, 8.4, 9.1], "r²SCAN+rVV10": [-0.23, 0.71, 7.0, 8.1, 8.8], "optB88-vdW": [-0.05, 0.77, 6.4, 7.6, 8.4], "RPBE": [0.11, 0.73, 6.8, 7.9, 8.7], "bonds_at_the_saddle": "C–H 1.54 Å", "log10_prefactor": 14.3}, {"step": "CH3CH2OH* → CH3CH2O* + H*", "rev-vdW-DF2": [-0.24, 0.8, 6.5, 7.6, 8.4], "r²SCAN+rVV10": [-0.34, 0.84, 6.0, 7.2, 8.0], "optB88-vdW": [-0.19, 0.85, 6.0, 7.2, 8.0], "RPBE": [-0.02, 0.95, 4.9, 6.2, 7.2], "bonds_at_the_saddle": "O–H 1.54 Å", "log10_prefactor": 14.6}], "(Cp)*": [{"step": "(Cp)* → cyclo[CCHCHCHCH]* + H*", "rev-vdW-DF2": [0.69, 1.13, 2.8, 4.7, 6.0], "r²SCAN+rVV10": [0.66, 1.16, 2.6, 4.5, 5.9], "optB88-vdW": [0.74, 1.19, 2.3, 4.2, 5.6], "RPBE": [0.74, 1.19, 2.3, 4.2, 5.6], "bonds_at_the_saddle": "C–H 1.71 Å", "log10_prefactor": 14.7}, {"step": "(Cp)* → CHCHCHCHCH*", "rev-vdW-DF2": [0.36, 1.14, 1.6, 3.6, 5.0], "r²SCAN+rVV10": [0.31, 1.17, 1.3, 3.3, 4.8], "optB88-vdW": [0.44, 1.2, 0.9, 3.0, 4.5], "RPBE": [0.47, 1.23, 0.6, 2.8, 4.3], "bonds_at_the_saddle": "C–C 1.99 Å", "log10_prefactor": 13.6}], "CO*": [{"step": "CO* → CO(g)", "values": "as above"}, {"step": "CO* → C* + O*", "rev-vdW-DF2": [0.96, 2.8, -16.9, -11.8, -8.2], "r²SCAN+rVV10": [0.79, 2.83, -17.2, -12.1, -8.4], "optB88-vdW": [1.0, 2.84, -17.4, -12.2, -8.5], "RPBE": [1.24, 3.04, -19.5, -13.9, -10.0], "bonds_at_the_saddle": "C–O 1.86 Å", "log10_prefactor": 12.8}]}, "the_precursor_alone": {"about": "One dose and purge of the precursor on the clean face at 400 °C, in rev-vdW-DF2's simulation.", "gases_given_off_less_taken_up_per_nm2": {"CO(g)": 8.8, "RhCp(CO)2(g)": -4.4, "H2(g)": 3.8, "CpH(g)": 0.42, "C2H2(g)": 0.018}, "left_on_each_nm2": {"CCHCHCHC*": 3.7, "CCHCHC*": 0.29}, "one_of_its_routes": "RhCp(CO)2(g) → Rh(s) + CCHCHCHC* + 2 CO(g) + H2(g)", "steps": [{"step": "RhCp(CO)2(g) → RhCp(CO)2*", "values": "as above"}, {"step": "RhCp(CO)2* → RhCp(CO)* + CO*", "values": "as above"}, {"step": "RhCp(CO)* → Rh(Cp)* + CO*", "rev-vdW-DF2": [0.0, 0.23, 10.4, 11.0, 11.4], "r²SCAN+rVV10": [0.11, 0.31, 9.5, 10.3, 10.8], "optB88-vdW": [-0.04, 0.14, 11.4, 11.8, 12.1], "RPBE": [-0.66, 0.0, 13.0, 13.1, 13.1], "bonds_at_the_saddle": "Rh–C 2.68 Å", "log10_prefactor": 13.0}, {"step": "Rh(Cp)* → Rh* + (Cp)*", "note": "Its top is the highest of several saddles.", "rev-vdW-DF2": [0.07, 0.71, 4.7, 5.9, 6.7], "r²SCAN+rVV10": [0.01, 0.66, 5.2, 6.3, 7.1], "optB88-vdW": [0.13, 0.76, 4.1, 5.4, 6.3], "RPBE": [0.69, 1.3, -1.6, 0.7, 2.3], "bonds_at_the_saddle": "Rh–C 2.08 Å", "log10_prefactor": 12.1}, {"step": "(Cp)* → cyclo[CCHCHCHCH]* + H*", "values": "as above"}, {"step": "cyclo[CCHCHCHCH]* → CHCHCHCHC*", "values": "as above"}, {"step": "CHCHCHCHC* → CCHCHCHC* + H*", "values": "as above"}, {"step": "CO* → CO(g)", "times": "2", "values": "as above"}, {"step": "2 H* → H2*, with no saddle by assumption", "note": "Many starts of H2* fell apart as they relaxed on the learned potential PET-MAD, so the simulation lets it split and rejoin with no saddle, beside any path that has one. DFT didn't test that.", "reaction_energy_eV": {"rev-vdW-DF2": 0.57, "r²SCAN+rVV10": 0.62, "optB88-vdW": 0.53, "RPBE": 0.53}}, {"step": "H2* → H2(g)", "rev-vdW-DF2": [0.47, 0.47, 9.4, 10.2, 10.7], "r²SCAN+rVV10": [0.65, 0.65, 7.4, 8.6, 9.3], "optB88-vdW": [0.39, 0.39, 10.3, 10.9, 11.3], "RPBE": [0.22, 0.22, 12.0, 12.3, 12.6], "log10_prefactor": 14.3}, {"step": "Rh* → Rh(s)", "values": "as above"}]}, "by_thermodynamics": {"about": "Each reactant's most favourable overall reaction by itself or with the film, whatever its rate, among the calculated solids and this network's gases, by rev-vdW-DF2's free energy at 300 °C.", "RhCp(CO)2": {"reaction": "RhCp(CO)2(g) → Rh(s) + 19/4 C(s) + CO2(g) + 5/4 CH4(g)", "electronic energy, and free energy at 200, 300 and 400 °C with each gas at 1 bar, in eV": {"rev-vdW-DF2": [-3.49, -3.92, -4.01, -4.08], "r²SCAN+rVV10": [-3.61, -4.04, -4.12, -4.2], "optB88-vdW": [-3.52, -3.95, -4.04, -4.11], "RPBE": [-2.49, -2.91, -3.0, -3.07]}, "agreement": "The functionals agree on the sign at 300 °C, where they differ by up to 1.12 eV, or 30% of its mean size."}, "CH3CH2OH": {"reaction": "CH3CH2OH(g) → 1/2 CO2(g) + 3/2 CH4(g)", "electronic energy, and free energy at 200, 300 and 400 °C with each gas at 1 bar, in eV": {"rev-vdW-DF2": [-0.68, -1.36, -1.48, -1.6], "r²SCAN+rVV10": [-0.68, -1.36, -1.48, -1.6], "optB88-vdW": [-0.71, -1.4, -1.52, -1.63], "RPBE": [-0.92, -1.61, -1.72, -1.84]}, "agreement": "The functionals agree on the sign at 300 °C, where they differ by up to 0.24 eV, or 15% of its mean size."}}, "decomposition_in_the_gas": {"method": "Single points in Gaussian bases in our DFT code, on PBE0-D3(BJ) structures, for the single steps that a search with the learned potential OrbMol-v2 found likeliest. Saddles have transition-state theory's rates, and bonds that break without one a ceiling, from rejoining at every collision. The rates are for 10 Pa of the vapour in 100 Pa of N2, and are forward ones alone, so less is lost where the products rejoin. Surfaces, chains and routes of several steps aren't counted, and can be far faster. Against 5 measured rates of silanes' and aluminium alkyls' eliminations at high pressure, the rates were off by a mean factor of 18.1 in ωB97M-V, 19.8 in PBE0-D3(BJ) and 86.0 in r²SCAN-D4. As free-energy barriers, in ωB97M-V, 8 differences between them of over 0.2 eV (0.68 on average) were 29% off, and 100% had the right sign. So ωB97M-V missed our pass mark (tenfold, with differences under 50% off and 85% right in sign). No transition metal's rate was checked, nor the slowing at low pressure. These rates aren't in the simulation.", "RhCp(CO)2": {"fastest_at_400_°C": "RhCp(CO)2 → RhCp(CO) + CO", "log10 of a ceiling on the calculated channels' forward rate per second at 200, 300 and 400 °C": {"ωB97M-V": [-5.1, -1.1, 1.8], "PBE0-D3(BJ)": [-8.3, -3.7, -0.5], "r²SCAN-D4": [-9.8, -5.0, -1.6], "ωB97M(2)": [-7.9, -3.4, -0.2], "CCSD(T)": [-7.0, -2.6, 0.5]}}, "CH3CH2OH": {"fastest_at_400_°C": "CH3CH2OH → C2H4 + H2O", "log10 of the calculated channels' forward rate per second at 200, 300 and 400 °C": {"ωB97M-V": [-16.4, -11.2, -7.5], "PBE0-D3(BJ)": [-16.1, -10.9, -7.2], "r²SCAN-D4": [-14.7, -9.7, -6.2], "ωB97M(2)": [-16.9, -11.6, -7.8], "CCSD(T)": [-17.1, -11.8, -7.9]}}}}, "simulated_growth": {"about": "Simulated every 25 °C. Growth is the metal's atoms a nm² in the last cycle, and counts from 0.15. It's unlimited, as in chemical vapour deposition, if it's over 30 or if a dose of the precursor by itself still deposits over a quarter as much after 200 to 1,900 s of it, on the shared steps, which lack any traps or routes that this cycle's add. That deposit may then still be changing, by tenfold or more. What one reactant deposits otherwise is named at about that share, and etching is a net loss of the metal. Such rates assume an endless supply of gas. Self-limited growth needn't be saturated, since the cycle may clear the residues that stop a reactant by itself. A window is where growth is self-limited, the metal's share of the deposit is within 9 at.% of the film's, the precursor doesn't go on depositing with its residues, and no foreign solid is named. One is named only if it's favoured at the end of every dose (in unlimited growth, of the precursor's), among the elements and the incomplete set of compounds, nearly all binary, that were calculated. The face also has to hold over one atom a nm² of each of its foreign elements, even if only in whole ligands, so a solid may be favoured within a window too. Of several, the one that gains most for each of its atoms is named, though another may be more stable. Wherever growth passed those tests as self-limited, up to five cycles were also run with the precursor's dose 100 times as long, and likewise with that of any co-reactant with Al or Zn. The precursor's part of a deposit is its metal, and that co-reactant's is all the rest. Unless that part was then under 4.5 atoms a nm², or under 7.5 times the usual growth, whole runs followed with the dose 10 and 100 times as long, and one that swings gives its mean. A rise from one length to the next is steep if each usual dose's length adds over 0.15 atoms a nm², and over a quarter of the usual growth. Growth doesn't count as self-limited where that part passes 45 atoms a nm² (80 for the precursor on a metal, with a co-reactant of Si or B, or with one of Al or Zn where the precursor alone deposits under 0.15) with or after a steep rise, even if it then levels off. Where the hundredfold dose gave under 45, but over 13.5 and over 22.5 times the usual growth, a dose 1,000 times as long was run too, which counts only if its own rise is steep. All those runs start from the clean face, which a longer dose can poison sooner, so a rise can be missed. The amounts are given up to 400 °C, and not for the further runs. All four functionals put every checked deposition from a halide, a carbonyl or RuO4 too far uphill, by about half of its enthalpy's mean size, so a lack of growth, or etching, may be false even where they agree.", "doubt": "The precursor's carbon has no sink in the model's main runs, so any that stays shuts the face, and limits the growth by assumption. A lack of deposition by the precursor alone, or a window's upper end, is therefore no sign that it's stable. In the other limit, if its carbon can also become graphite with no barrier, which may be too easy, the precursor alone first goes on depositing at 400 °C in rev-vdW-DF2. Only bare C atoms and chains become graphite, so any other fragments can jam the face, and delay that by over 100 K.", "rev-vdW-DF2": {"outcomes": {"50 to 600 °C": "no growth of Rh, with solid C favoured", "625 to 650 °C": "self-limited growth, with solid C favoured"}, "°C": [100, 150, 200, 250, 300, 350, 400], "Rh in a cycle": [0.017, 0, 0, 0, 0, 0, 0], "Rh from the precursor alone, with no sink for its carbon": [0.02, 0, 0, 0, 0, 0, 0], "Rh from the precursor alone, if its residues can form solids, and its carbon graphite, with no barrier": [0.02, 0, 0, 0, 0, 0.008, 0.45], "still_changing_in_the_last_cycle": "125 °C", "earlier_cycles_that_did_grow_where_the_last_doesn't,_if_ten_or_more": {"150 °C": 15}, "C left in broken ligands by its first dose": [4.9, 9.7, 20, 20, 20, 20, 20], "at_400_°C_where_the_cycles_give_no_growth": {"left_on_each_nm2": {"CCHCHC*": 4.4}, "most_limiting_step": "None was confirmed. Making Rh(cyclo[CCHCHCHCH])(CO)2* → Rh(CO)2* + cyclo[CCHCHCHCH]* ten times faster both ways raises the growth a few cycles later from 3.1e-08 to 3.1e-07, the most of 30 tried that pile up no residue, but that gain fades. Over the last 20 of 200 more cycles the mean growth is 7e-05 with that haste, and 6.6e-05 without. No other step was followed so long."}}, "r²SCAN+rVV10": {"outcomes": {"50 to 650 °C": "no growth of Rh, with solid C favoured"}, "°C": [100, 150, 200, 250, 300, 350, 400], "Rh in a cycle": [0, 0, 0, 0, 0, 0, 0], "Rh from the precursor alone, with no sink for its carbon": [0, 0.028, 0, 0, 0, 0, 0], "Rh from the precursor alone, if its residues can form solids, and its carbon graphite, with no barrier": [0, 0.028, 0, 0, 0, 0, 0.37], "earlier_cycles_that_did_grow_where_the_last_doesn't,_if_ten_or_more": {"150 °C": 11}, "C left in broken ligands by its first dose": [4.1, 7.7, 10, 20, 20, 20, 20], "at_400_°C_where_the_cycles_give_no_growth": {"left_on_each_nm2": {"CCHCHC*": 3.0, "CCHCHCHC*": 1.3}}}, "optB88-vdW": {"outcomes": {"50 °C": "no growth of Rh", "75 to 575 °C": "no growth of Rh, with solid C favoured", "600 to 650 °C": "self-limited growth, with solid C favoured"}, "°C": [100, 150, 200, 250, 300, 350, 400], "Rh in a cycle": [0, 0, 0, 0, 0, 0, 0], "Rh from the precursor alone, with no sink for its carbon": [0.024, 0, 0, 0, 0, 0, 0], "Rh from the precursor alone, if its residues can form solids, and its carbon graphite, with no barrier": [0.024, 0, 0, 0, 0, 0.0084, 0.31], "still_changing_in_the_last_cycle": "75 °C", "earlier_cycles_that_did_grow_where_the_last_doesn't,_if_ten_or_more": {"100 °C": 22}, "C left in broken ligands by its first dose": [1.4, 14, 20, 20, 20, 20, 20], "at_400_°C_where_the_cycles_give_no_growth": {"left_on_each_nm2": {"CCHCHC*": 3.2, "CCHCHCHC*": 1.1}}}, "RPBE": {"outcomes": {"50 °C": "no growth of Rh", "75 to 650 °C": "no growth of Rh, with solid C favoured"}, "°C": [100, 150, 200, 250, 300, 350, 400], "Rh in a cycle": [0, 0, 0, 0, 0, 0, 0], "Rh from the precursor alone, with no sink for its carbon": [0.016, 0.0086, 0, 0, 0, 0, 0], "Rh from the precursor alone, if its residues can form solids, and its carbon graphite, with no barrier": [0.016, 0.0086, 0, 0, 0.029, 0.75, 3.8], "still_changing_in_the_last_cycle": "550 °C", "C left in broken ligands by its first dose": [1.0, 8.2, 11, 13, 13, 13, 13], "at_400_°C_where_the_cycles_give_no_growth": {"left_on_each_nm2": {"CCHCHC*": 3.6, "C*": 0.7, "C2*": 0.24}, "most_limiting_step": "CH3CH2OH* → CH3CHOH* + H*, in the dose and purge of CH3CH2OH. Its barrier on the bare face is 0.73 eV. Made ten times faster both ways, it raises the growth a few cycles later from 0.00028 to 0.00052, the most of 27 tried that pile up no residue. Over the last 20 of 200 more cycles the mean growth is 0.0019 with that haste, and 0.0002 without."}}, "rev-vdW-DF2, if every adsorbate crowds every other": {"50 °C": "no growth of Rh", "75 to 625 °C": "no growth of Rh, with solid C favoured", "650 °C": "self-limited growth, with solid C favoured"}}, "one_simulated_cycle": {"about": "Cycle 4 of rev-vdW-DF2's simulation at 625 °C, on each nm². Only the largest amounts are given.", "doses": [{"dose": "RhCp(CO)2", "gases_given_off_less_taken_up": {"CO(g)": 0.34, "C2H2(g)": 0.28, "RhCp(CO)2(g)": -0.17, "H2(g)": 0.033}, "left_after_its_purge": {"CCHCHC*": 3.9, "C2*": 0.71, "C*": 0.12}}, {"dose": "CH3CH2OH", "gases_given_off_less_taken_up": {"H2(g)": 12, "CH3CH2OH(g)": -7.4, "CH2CO(g)": 3.8, "CH3CHO(g)": 2.7, "CH2CHOH(g)": 0.61, "C2H2(g)": 0.25, "CO(g)": 0.23}, "left_after_its_purge": {"CCHCHC*": 3.8, "C2*": 0.73, "C*": 0.21}}]}, "simulated_window_up_to_400_°C": {"rev-vdW-DF2": "none", "r²SCAN+rVV10": "none", "optB88-vdW": "none", "RPBE": "none", "agreement": "No functional has one.", "rev-vdW-DF2, if every adsorbate crowds every other": "none"}}